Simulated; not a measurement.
{"formula": "Li2AgVS4", "space_group": "P-42m", "property": "effective masses", "method": {"name": "r²SCAN+rVV10 without spin–orbit coupling or phonons, as the bare bands' conductivity masses, averaged over each edge's carriers at 300 K", "program": "The DFT code and BoltzTraP2 26.3.1"}, "notes": ["A carrier's mass is the harmonic mean over directions.", "The distance to the next band is the least at one k-point, among the states within 0.1 eV of the edge.", "The remaining notes are on the crystal's structure and ground state.", "r²SCAN+rVV10 puts Cu's and Ag's filled d levels too high, so such a compound's gap is typically 0.6 to 1.1 eV too narrow, and can close."], "caution": "Some of these results are doubtful; see the notes after them.", "structure": {"cell": {"a": 5.926, "c": 5.744}, "sites": [["Li", "2e", 0.5, 0, 0], ["Ag", "1b", 0.5, 0.5, 0.5], ["V", "1d", 0.5, 0.5, 0], ["S", "4n", 0.2813, 0.2813, 0.2035]], "relaxed_in": "r²SCAN+rVV10", "starting_structure": "a calculated one, made by putting other elements into a structure from the Materials Project or the Crystallography Open Database and relaxing it with the learned potential PET-OMat"}, "values": {"electron_mass_mₑ": 3.5, "electron_masses_by_direction_mₑ": {"in the ab plane": 2.9, "along c": 5.9}, "electron_density_of_states_mass_mₑ": 3.5, "effective_density_of_conduction_states_at_300_K_per_cm3": 1.6e+20, "conduction_bottom_at": "Γ", "distance_to_the_next_conduction_band_eV": 0.01, "hole_mass_mₑ": 1.4, "hole_masses_by_direction_mₑ": {"in the ab plane": 1.8, "along c": 1.1}, "hole_density_of_states_mass_mₑ": 3.3, "effective_density_of_valence_states_at_300_K_per_cm3": 1.5e+20, "valence_top_at": "R", "distance_to_the_next_valence_band_eV": 0.0}, "ground_state": {"method": "r²SCAN+rVV10", "program": "dft", "energy_above_hull_meV_per_atom": 37, "magnetic_order": "none"}, "notes_on_the_results": {"notes": ["HSE06 puts the conduction bottom at Z, so the electrons' masses may differ from these.", "The remaining notes are on the crystal's structure and ground state.", "The crystal's relaxation began in space group Cmm2 with 8 atoms in the primitive cell, and ended within 0.03 Å of the higher symmetry of space group P-42m."], "on_the_method": {"known_error": "We have no test on bands as narrow as its electrons', whose masses depend strongly on the functional, and whose real carriers often hop as small polarons, while in our tests the holes' masses of nine semiconductors were 13% off HSE06's."}}, "run_times": {"this_property": ["r²SCAN+rVV10 single point with band energies (8 atoms, 48 k-points, bands at 54 k-points): 12 s on 4 vCPUs (AMD EPYC).", "r²SCAN+rVV10 single point with band energies, 4 runs (8 atoms, 48 k-points): from 8 s (bands at 279 k-points) to 31 s (bands at 259 k-points) on 16 vCPUs, summing to 60 s.", "BoltzTraP2, band interpolation and Boltzmann transport (8 atoms, 4 bands, 552 irreducible k-points): 4 s on 4 vCPUs (Intel Xeon).", "Together these used 17 vCPU-minutes."]}}